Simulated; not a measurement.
{"formula": "Na4CoPd3O8", "space_group": "C2/m", "property": "magnetocrystalline anisotropy and orbital moments", "method": {"name": "r²SCAN with spin–orbit coupling, by second variation with a local stand-in for r²SCAN's exchange–correlation kernel in the spins' response", "program": "dft", "known_error": "Our tests hardly cover such a crystal, and so don't give its error."}, "notes": ["These values belong to the calculated collinear order, which may well not be the real one, and another order would have others.", "Orbital moments are means over a site's atoms, within atomic spheres, in second variation, and positive where parallel to the atom's spin.", "None of the insulators with first-row d³ or high-spin d⁵ ions that we set against measurement had a measured anisotropy over 0.3 meV per magnetic atom. Where the calculated one was larger, PBE and r²SCAN have differed by as much as a factor of two or three.", "The finest k-mesh has 800 points, with 108 empty bands and a smearing of 0.05 eV.", "The anisotropy is for 0 K, and includes the dipolar energy. We haven't tested the orbital moments against measurements.", "The remaining notes are on the crystal's structure and ground state.", "In our tests on oxides, the gap in r²SCAN with a U missed measured ones by 0.5 eV on average, and was about as often too wide as too narrow.", "r²SCAN+U can choose the wrong magnetic order, or give one to a crystal that really has none."], "caution": "Some of these results are doubtful; see the notes after them.", "values": {"anisotropy_constant_MJ_per_m3": 0.27, "anisotropy_energy_meV_per_magnetic_atom": 0.31, "easy_axis": "[1 0 −3]", "hard_axis": "b", "direction_is_clear_of_the_known_error": null, "spin_magnetisation_T": 0.06, "orbital_moments_μB": {"spins along [1 0 −3]": {"Co": 0.019}, "spins along [0.61 0 1]": {"Co": 0.047}}}, "structure": {"cell": {"a": 11.6, "b": 5.905, "c": 5.955, "beta": 116.06}, "sites": [["Na", "2a", 0, 0, 0], ["Na", "2b", 0, 0.5, 0], ["Na", "4f", 0.25, 0.25, 0.5], ["Co", "2c", 0, 0, 0.5], ["Pd", "2d", 0, 0.5, 0.5], ["Pd", "4e", 0.25, 0.25, 0], ["O", "4i", 0.1824, 0, 0.7431], ["O", "4i", 0.3098, 0, 0.2569], ["O", "8j", 0.0331, 0.2375, 0.3212]], "relaxed_in": "r²SCAN+U (U = 2.3 eV on Co)", "starting_structure": "a calculated one from the Alexandria database"}, "ground_state": {"method": "r²SCAN+U", "program": "dft", "energy_above_hull_meV_per_atom": 88, "magnetic_order": "ferromagnetic", "kind_of_order_is_decided_in_this_method": false}, "notes_on_the_results": {"notes": ["These values may be far off, even in sign, since it is an insulator whose Co has 3 of one spin's d orbitals, and 2 of the other's, over 80% full.", "Spin–orbit coupling is added to the collinear state by second variation. In r²SCAN the spin moments within atomic spheres are Co 0.83 μB. This calculation leaves out the U, so its moments and gap differ from the ground state's. Without spin–orbit coupling, and on a rough k-mesh, the gap is about 0.4 eV.", "The easiest direction comes out as [1 0 −3]. Spins along [0.61 0 1] cost 0.313 meV per magnetic atom more, and along b, the hardest, 0.380. The barrier between the first two is K = 0.274 MJ/m³. In our tests on insulators semilocal functionals have missed by as much as this K, so which direction is easiest is in some doubt.", "In meV per magnetic atom, the energy along [0.61 0 1] less that along [1 0 −3] is made of +0.312 from spin–orbit coupling in second variation and +0.001 from the dipolar fields of every atom's moment, an anion's too (without a sample's shape). Half the change in each element's spin–orbit energy is Na +0.000, Co +0.303, Pd +0.005, O −0.004. That splits what two elements cause together equally between them, and would add up to the first part if second order were exact.", "The anisotropy field 2|K|/M would be 10.8 T and the hardness 9.23, but no field, magnetic hardness or energy product is given as a value where μ₀M is under 0.2 T.", "The DFT code's own check of how the spins respond is poor here, so second variation may be far off a self-consistent result.", "The remaining notes are on the crystal's structure and ground state.", "The magnetic order is undecided, since the lowest states are too close to rank with confidence.", "The gap depends on the order: in r²SCAN+U and on the same k-points, another state, with opposed spins and no net moment, has a gap that is 0.18 eV wider."]}, "run_times": {"this_property": ["r²SCAN single point with force-theorem magnetic anisotropy, 4 runs (16 atoms, 100 k-points, spin-polarised): from 43 s to 2.6 min (800-point k-mesh for the non-self-consistent bands) on 16 vCPUs (Intel Xeon), summing to 6.2 min.", "pymatgen, Ewald sums of magnetic dipoles: 1 s on 4 vCPUs (Intel Xeon).", "Together these used 99 vCPU-minutes."]}}